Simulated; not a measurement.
{"material": "amorphous Zr₃₆Ta₃₀Ge₂₂Te₁₂ oxide", "nominal_atomic_percent": {"Ge": 6.98, "O": 68.25, "Ta": 9.52, "Te": 3.81, "Zr": 11.43}, "how_its_cells_were_made": "The learned potential PET-MAD-S 1.6 cooled 6 melts of about 104 atoms (starting temperature 4000 to 4400 K) at 88 to 98 K/ps, with its pressure corrected to DFT's, to 45% of their starting temperature, and then to 300 K in a few ps. VASP, in r²SCAN+rVV10 without spin, then relaxed each glass's atoms and volume at 0 K. Springs kept the hot anions from pairing. So fast a quench leaves more disorder than a real glass has, and the composition may really crystallise or unmix.", "cell": "Number 4 of 6. One cell's values scatter about the glass's.", "atoms_in_the_cell": {"Ge": 7, "O": 71, "Ta": 10, "Te": 4, "Zr": 12}, "structure": {"method": "A learned potential's quench, last relaxed in r²SCAN+rVV10 by our DFT code.", "cubic_cell_side_angstrom": 11.22, "positions_angstrom": {"Ge": [[1.82, 9.85, 5.11], [9.26, 9.07, 9.58], [7.93, 3.06, 2.54], [7.75, 6.09, 1.37], [3.36, 2.25, 3.51], [2.04, 0.32, 8.74], [7.6, 8.61, 2.99]], "O": [[10.17, 6.98, 5.06], [6.66, 9.09, 7.33], [10.67, 0.45, 1.62], [9.16, 9.5, 2.71], [0.79, 0.54, 9.98], [6.86, 1.69, 2.58], [6.38, 0.38, 8.05], [4.35, 3.61, 2.97], [1.33, 4.77, 9.04], [7.89, 8.08, 9.8], [0.48, 0.44, 7.47], [2.09, 7.43, 9.02], [4.87, 2.65, 9.04], [7.07, 4.6, 2.3], [6.48, 10.03, 2.87], [9.72, 9.73, 11.14], [4.59, 5.82, 1.61], [2.58, 10.05, 7.97], [0.99, 8.83, 6.4], [5.84, 10.51, 5.45], [6.91, 4.73, 5.01], [3.31, 8.94, 5.36], [2.52, 11.11, 0.98], [9.24, 5.41, 0.74], [8.69, 7.47, 7.12], [7.95, 3.53, 10.02], [9.08, 10.33, 8.38], [0.47, 7.03, 0.09], [9.35, 1.1, 10.37], [8.86, 2.71, 1.15], [2.2, 0.28, 5.35], [3.65, 4.3, 7.36], [4.98, 7.57, 9.99], [4.51, 7.89, 7.4], [6.08, 5.49, 8.58], [0.58, 9.66, 3.88], [1.91, 5.15, 1.16], [6.56, 5.91, 0.02], [8.87, 3.09, 3.99], [8.55, 1.13, 7.02], [2.55, 2.86, 4.93], [10.32, 2.6, 6.67], [8.24, 0.05, 4.51], [0.96, 4.03, 6.43], [6.4, 6.73, 6.41], [4.35, 0.83, 3.53], [10.35, 3.04, 9.04], [6.51, 1.76, 5.3], [4.31, 5.1, 5.12], [4.87, 9.49, 0.58], [7.52, 8.46, 4.81], [9.03, 4.75, 6.65], [2.38, 1.95, 8.03], [6.63, 3.18, 7.28], [0.01, 3.1, 0.28], [5.34, 3.15, 0.5], [11.2, 6.29, 7.43], [3.65, 0.13, 9.72], [8.21, 6.78, 3.07], [10.12, 5.36, 9.48], [2.57, 2.64, 10.74], [3.05, 7.72, 1.01], [2.35, 6.58, 6.43], [5.37, 7.29, 3.9], [2.32, 2.36, 2.09], [10.66, 8.2, 8.91], [9.78, 9.73, 5.81], [3.9, 4.77, 10.23], [1.9, 5.6, 3.86], [6.87, 7.84, 1.44], [10.91, 0.97, 4.57]], "Ta": [[2.4, 5.01, 5.47], [9.62, 3.82, 10.87], [0.45, 6.58, 9.52], [2.69, 8.23, 7.43], [2.92, 3.65, 9.06], [10.64, 4.36, 7.63], [5.0, 7.52, 0.57], [6.22, 0.43, 3.86], [10.06, 10.57, 4.12], [10.42, 7.9, 6.61]], "Te": [[9.05, 0.13, 0.72], [1.55, 6.84, 1.75], [4.23, 0.03, 0.28], [5.3, 1.68, 7.39]], "Zr": [[6.46, 7.51, 8.52], [5.58, 4.88, 6.74], [8.26, 2.85, 5.86], [5.4, 5.36, 3.43], [7.73, 10.56, 6.55], [8.16, 6.43, 5.28], [6.08, 4.09, 10.18], [5.41, 8.49, 5.55], [10.04, 1.05, 8.42], [1.09, 1.44, 0.61], [3.56, 3.9, 0.97], [0.96, 1.79, 5.94]]}}, "density": {"method": "The volume that VASP's r²SCAN+rVV10 gave after the learned potential's quench.", "known_error": "It was 4% from the measured density (root mean square) in 45 oxide glasses and dense films.", "g_per_cm3": 5.95}, "thermal_conductivity": {"method": "Calculated by the harmonic theory of Allen and Feldman, in r²SCAN+rVV10 without spin, by our plane-wave PAW DFT code. That relaxed the cell's atoms again at its volume, to 0.003 eV/Å, and found its force constants by perturbation theory, at 500 eV and Γ. They were interpolated to 4×4×4 wavevectors, with the long-ranged forces of the Born charges. A mode's diffusivity sums its couplings to the others by the heat flux, and we gave that sum's delta function a Gaussian's standard deviation of 1.1 meV, which is four spacings of the lower half of the modes. The modes have Bose–Einstein statistics, and the structure is frozen at every temperature. Anharmonicity, the long free paths of sound waves, any electrons' heat and a film's interfaces are left out.", "known_error": "It usually reads low, and it failed its check on films. For about 55 bulk oxide glasses at room temperature, it gave a median 0.8 of the measured value, and 0.65 to 1.1 for eight in ten. About a quarter of those were measured as diffusivities, which we multiplied by our own heat capacities. For 19 oxide and nitride films the median was 0.8 too, but that range was 0.5 to 1.6, and it predicted the changes between one laboratory's films no better than assuming none. In–Zn and In–Ga–Zn oxides read 0.45 to 0.75, and no oxide of Hf or Zr could be checked. Other temperatures are nearly unchecked, and the cold values can be much lower still, as Si₃N₄'s was at 100 K.", "at_300_k_w_per_m_k": 0.698, "along_x_y_and_z_at_300_k_w_per_m_k": [0.663, 0.753, 0.68], "by_temperature_w_per_m_k": {"100 K": 0.347, "150 K": 0.479, "200 K": 0.575, "250 K": 0.646, "300 K": 0.698, "400 K": 0.766, "500 K": 0.806, "600 K": 0.83}}, "dielectric_response": {"method": "Perturbation theory in r²SCAN+rVV10 by our DFT code, on a shifted 2×2×2 mesh, with the ions' part from the harmonic modes at Γ. One soft mode can dominate that part in a cell.", "known_error": "These weren't themselves checked against measurements. In 356 oxide cells both constants were a median 2% above those of a method in VASP, whose static constant erred by about 25% against measured oxides. That one was 1.6 to 1.8 times too high for five of nine films with much La or Zr, and only 0.4 to 0.6 of the four highest measured constants, those of Nb₂O₅, SrTa₂O₆, LaLuO₃ and a bismuth borate.", "electronic_dielectric_constant": 4.12, "static_dielectric_constant": 18.2, "mean_born_charges_e": {"Ge": 3.96, "O": -2.33, "Ta": 6.07, "Te": 3.89, "Zr": 5.11}}, "run_times": ["r²SCAN+rVV10 relaxation, perturbation theory with a field and Allen–Feldman sums in our DFT code (104 atoms): 722 s on 16 vCPUs (AMD EPYC)."]}